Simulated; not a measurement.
{"formula": "GaTe", "space_group": "C2/m", "property": "the electronic and static permittivities, Born charges and optical vibrations at Γ", "method": {"name": "the dielectric response, starting from the crystal as relaxed in revPBE+D3", "program": "our DFT code", "run_in": "revPBE+D3", "as_run": ["Our DFT code calculated the response to a field and the vibrations at Γ by perturbation theory in revPBE+D3, for the relaxed crystal. The k-mesh may be coarse for the vibrations. It wasn't refined further, since a small error in their forces would change the static permittivity by under 4%."], "by_quantity": ["birefringence: revPBE+D3, of the electrons alone, at long wavelengths; in size", "refractive index: revPBE+D3, of the electrons alone, at long wavelengths"], "in_general": "Perturbation theory gives the electronic permittivity and, except in most magnets, the Born charges. Where it can't take the ground state's functional, another stands in. Harmonic vibrations give the ions' part. Against measurements, r²SCAN's electronic permittivity was typically 5% off (HSE06's 2%), at worst 31% high or 66% low, and the top frequency 3%. Across 120 crystals, r²SCAN's static permittivity was typically 4% off below 20, and 21% above. Our DFT code gives the electrons' response and force constants. A repeat uses VASP. Our own scripts take slopes where runs give only forces or Berry phases, impose symmetry and sum rules, find the modes, and apply Gonze and Lee's formulas.", "caveats": ["In our tests r²SCAN's ε∞ was 7% above measurement in GaAs, but 29% in Cu₂O, whose band edge has d states."]}, "notes": ["Our DFT code calculated the response to a field and the vibrations at Γ by perturbation theory in revPBE+D3, for the relaxed crystal. The k-mesh may be coarse for the vibrations. It wasn't refined further, since a small error in their forces would change the static permittivity by under 4%."], "caution": "Some of these results are doubtful; see the notes after them.", "values": {"electronic_permittivity": 11.88, "static_permittivity": 14.3, "refractive_index": 3.447, "birefringence": 0.12, "lowest_optical_vibration_at_Γ_in_cm⁻¹": 38, "highest_vibration_at_Γ_without_the_longitudinal_shift_in_cm⁻¹": 281, "highest_vibration_at_Γ_with_the_longitudinal_shift_in_cm⁻¹": 281}, "structure": {"cell": {"a": 16.883, "b": 4.087, "c": 10.249, "beta": 102}, "sites": [["Ga", "4i", 0.0638, 0, 0.0823], ["Ga", "4i", 0.256, 0, 0.7019], ["Ga", "4i", 0.3637, 0, 0.577], ["Te", "4i", 0.0369, 0, 0.3325], ["Te", "4i", 0.3475, 0, 0.3143], ["Te", "4i", 0.3395, 0, 0.9537]], "relaxed_in": "revPBE+D3", "starting_structure": "a measured one from the Crystallography Open Database"}, "notes_on_the_results": {"notes": ["Electronic permittivity ε∞, with the ions held: 11.81 along b, and from 11.50 to 12.33 in the plane of a and c, with a mean of 11.88. Well below the gap and above the vibrations, the mean gives a refractive index of 3.447, and the birefringence is 0.120. Light that passes straight through the layers has indices of 3.437 and 3.508, which differ by 0.071. In revPBE+D3, whose gaps are usually too narrow, the least direct gap is only 0.84 eV, so the index and the figures that follow from it may be too large. In our tests r²SCAN's ε∞ was 7% above measurement in GaAs, but 29% in Cu₂O, whose band edge has d states.", "Born charges in e, as means over directions: Ga1 +1.82 (principal values +1.20, +2.11 and +2.14), Ga2 +1.84 (principal values +0.93, +2.20 and +2.37), Ga3 +1.80 (principal values +0.93, +2.22 and +2.24), Te1 −1.88 (principal values −2.32, −2.20 and −1.12), Te2 −1.63 (principal values −2.23, −1.73 and −0.93), Te3 −1.94 (principal values −2.57, −2.18 and −1.07).", "Static permittivity, with the ions free and the cell held: 15.0 along b, and from 12.2 to 15.8 in the plane of a and c, with a mean of 14.3. For a field straight across the layers it is 12.2. Of the 2.45 that the ions add to the mean, 0.60 comes from the vibration at 176 cm⁻¹ (kinetic energy 63% Ga and 37% Te), 0.59 from that at 141 cm⁻¹ (55% Te and 45% Ga) and 0.44 from that at 172 cm⁻¹ (63% Ga and 37% Te). The polar vibrations' mean frequency, weighted by what each adds and taken over inverse squares, is 164 cm⁻¹. That leaves out those under 92 cm⁻¹, which together add only 0.10.", "Optical vibrations at Γ, without the longitudinal shift, run from 38 to 281 cm⁻¹, and number 33. The lowest one's kinetic energy is 62% Te and 38% Ga, and the highest one's 93% Ga. With the field that a long polar wave brings, the polar vibrations reach 274 cm⁻¹ at most, so the highest frequency is still the 281 of one that isn't polar."], "on_the_method": {"caveats": ["In revPBE+D3, whose gaps are usually too narrow, the least direct gap is only 0.84 eV, so the index and the figures that follow from it may be too large."]}}, "run_times": {"this_calculation": ["Our DFT code, revPBE+D3 DFPT Γ-point phonons, permittivity and Born charges with their ground state (12 atoms, 81 k-points, 576-point k-mesh for the field's response in a reduced basis): 10 min on 16 vCPUs (Intel Xeon)."]}}